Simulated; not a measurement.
{"formula": "CoTiO3", "space_group": "R-3", "property": "orbital make-up of the electronic states", "method": {"name": "r²SCAN+U (U = 2.3 eV on Co and 1.4 eV on Ti), with Löwdin's projections of the states", "program": "our DFT code", "known_error": "In our tests on eleven compounds of Cr to Ni, VASP's U, which acts on other orbitals than our DFT code's, gave the d states 1 to 9 points more of the valence edge, in one made the lowest empty state another band's, and moved the d states' centre up by up to 0.4 eV and the anion's p down by up to 0.6 in the five where those were compared, while another choice of orbitals often changes a share by 10 to 60% of itself."}, "notes": ["Our DFT code projects the states on free atoms' orbitals, made orthogonal by Löwdin's method, and our own script averages over energy, so counts and shares are approximate.", "A shell's centre is the mean energy of the middle 80% of its filled states, over all its element's atoms, and its marks are the means around their 10% and 90% points. Its count includes its share of the bonds, so a formally empty shell has one too.", "What a shell has below the lowest energy that is counted, as in the 2s bands of N, O and F, is left out, so its count can be short.", "Energies are from the valence-band top, and states are counted down to −12 eV. A shell may have gaps between its marks, so its centre is a mean and needn't be a level. Weight in a distant band can pull a mark far out, and the centre too.", "The U lowers the filled states of the shell that it acts on and raises the empty ones, so these figures depend on its size.", "The shares of the highest filled and the lowest empty state are means over any states that are degenerate with them. Those within 0.3 eV can differ, since a flatter band nearby can outweigh that state.", "The rest of the states lies in shells that aren't named, such as most elements' outer s, or in no orbital, as between the atoms. Most metals' empty p shells aren't projected on, so their neighbours' counts and shares take in part of that weight.", "The remaining notes are on the crystal's structure and ground state.", "In our tests on oxides, the gap in r²SCAN with a U missed measured ones by 0.5 eV on average, and was about as often too wide as too narrow.", "r²SCAN+U can choose the wrong magnetic order, or give one to a crystal that really has none."], "caution": "The crystal's structure or ground state is in some doubt; see the notes after the results.", "structure": {"cell": {"a": 5.08, "c": 13.897}, "sites": [["Co", "6c", 0, 0, 0.1432], ["Ti", "6c", 0, 0, 0.3546], ["O", "18f", 0.0183, 0.3719, 0.9208]], "relaxed_in": "r²SCAN+U (U = 2.3 eV on Co and 1.4 eV on Ti)", "starting_structure": "a measured one from the Crystallography Open Database"}, "values": {"filled_shells": {"Co 3d": {"electrons_per_atom": 7.2, "centre_eV": -2.54, "lower_mark_eV": -5.2, "upper_mark_eV": -0.3}, "Ti 3d": {"electrons_per_atom": 1.9, "centre_eV": -3.7, "lower_mark_eV": -5.5, "upper_mark_eV": -1.2}, "O 2p": {"electrons_per_atom": 5.0, "centre_eV": -3.19, "lower_mark_eV": -5.3, "upper_mark_eV": -1.0}}, "shares_within_0.3_eV_of_the_valence_band_top_percent": {"Co 3d": 66, "O 2p": 30, "Ti 3d": 3, "the rest": 1}, "shares_within_0.3_eV_of_the_conduction_band_bottom_percent": {"Ti 3d": 68, "Co 3d": 19, "O 2p": 10, "the rest": 4}, "shares_of_the_highest_filled_state_percent": {"Co 3d": 66, "O 2p": 31, "Ti 3d": 2, "the rest": 1}, "shares_of_the_lowest_empty_state_percent": {"Ti 3d": 68, "Co 3d": 20, "O 2p": 8, "the rest": 4}}, "ground_state": {"method": "r²SCAN+U", "program": "our DFT code", "energy_above_hull_meV_per_atom": 0, "magnetic_order": "antiferromagnetic"}, "notes_on_the_results": {"notes": ["The remaining notes are on the crystal's structure and ground state.", "The electrons with a U may settle in several states, and this is the lowest that a search found in this cell."]}, "run_times": {"this_property": ["Our DFT code, r²SCAN+U single point with density of states (20 atoms, 6×6×6 k-mesh, 13×13×13 k-mesh for the density of states, spin-polarised): 41 s on 16 vCPUs (AMD EPYC)."]}}